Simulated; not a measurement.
{"film": "amorphous In–Ga–Zn oxide (In:Ga:Zn = 2:1:3)", "defect": "one added H", "method": "Plane-wave PAW DFT in VASP 6.6.1, with the potentials In_d, Ga_d_GW, Zn, O and H, at 450 eV, in a periodic amorphous cell of about 72 metal atoms, made self-consistent at the one k-point (¼, ¼, ¼). Each run begins with a rough one in PBEsol, which in a charged cell gives a BRMIX warning, as it starts from neutral atoms. Every run is a single point at a structure that r²SCAN relaxed in our DFT code, in a cell that a learned potential had quenched. A defect's structure is a minimum from a search about one site. It needn't be the lowest there, nor its charge the stable one. The cell has one defect for about 100 O, and a uniform background cancels any charge. Its O are matched to the perfect film's by the least movement, which also names any vacant site, and a distance from the defect is from the nearest of that site and its H. r²SCAN and LAK are meta-GGAs, and HSE06 is a screened hybrid. A shift is a core electron's binding energy, as XPS sees it, less its element's mean in the perfect cell. An initial-state shift has no hole, and is that of the depth of r²SCAN's 1s level, for the metals too. A shift with the hole comes from the cost in total energy of taking an electron from one atom's O 1s, In 3d, Ga 2p or Zn 2p shell and out of the cell, while the valence electrons relax, without spin, and the atoms and the other core electrons are held. That cost less the 1s level's depth is set against its mean over eight O, or two atoms of that metal, drawn at random from the perfect cell, and the difference is added to the initial-state shift. A defect's cell is aligned with the perfect one on the levels of the half of the atoms that lie furthest from the defect. The atoms described are any hydroxyl's O, the nearest metal to any H on metal and, where electrons are trapped, the nearby metal or pair of metals whose spheres gain most s electrons in r²SCAN. Beside an H, those must also match the metals that hold the electrons in our DFT code. If that leaves no O or no metal, the most changed one is added, which is that within 4 Å whose 1s level the defect moves most, up or down. In, Ga and Zn count as bonded to O within 2.65, 2.35 and 2.5 Å, and to H within 2.45, 2.2 and 2.25, and H to O within 1.3.", "film's_making": "The film is modelled by 7 cubic, periodic and stoichiometric cells of 162 atoms, with no surface and no hydrogen of their own. A learned potential cooled each from a melt, at 10 K/ps from 1,900 to 700 K, at no pressure. 3 more of this film's cells were dropped for beginning to crystallise. r²SCAN relaxed the cells to zero pressure, though a cube keeps a shear stress of about 1 GPa, and aged them: it put a vacancy (neutral, and +2) or a proton at each O, or a hydride beside each metal atom, relaxed, undid that and relaxed again, and kept any form that was over 0.04 eV lower with no O–O or metal–metal bond. A wider search can still find lower ones. A sputtered or ALD film isn't made so, and its structure may differ.", "known_errors": "An initial-state shift can have the wrong sign beside a defect: in our first 450 or so defects, r²SCAN's hole added 0.4 to 1.0 eV at a hydroxyl, and took 0.3 to 1.0 eV from a metal with trapped electrons, 0.2 ± 0.1 from a hydride's metal and 0.1 ± 0.2 from an O beside a vacancy. Beside a charged defect that was alone, with no free carriers, the shifts would be roughly 0.2 eV higher for each positive charge and lower for each negative one, which can be 100% of them, and that isn't added. The few drawn atoms leave the zero of the shifts with a hole unsure by about 0.04 eV, or 8% of a shift of 0.5 eV. In five defects' cells, a cutoff of 600 eV or four k-points moved r²SCAN's shifts by at most 0.01 eV, or 2% of their mean size. Between gases, such shifts were within about 5% of those of PySCF with all electrons, though each metal had only two or three gases. No larger cell was tried, and no second code has repeated a film.", "lab_check": "Against hydroxyls' measured O 1s shifts in eight crystalline hydroxides and oxyhydroxides, r²SCAN's were 14% (0.16 eV) off on average, mostly too small, which passes our bar of 25%. LAK's and HSE06's were 12% off. In amorphous InGaZnO₄, ZnGa₂O₄ and ZnAl₂O₄, seven separations of O 1s from a metal's line, less the same in that metal's own oxide, were 92% (0.23 eV) off in r²SCAN, which misses that bar, though the sources themselves scatter by 0.1 to 0.3 eV. The shifts of metal–metal bonds in GaSe and InSe had the right sign and were 33% too small, but are too few for a test. No shift at a vacancy or a hydride was checked.", "series": "XPS shifts: added H atoms in amorphous In–Ga–Zn oxide (In:Ga:Zn = 2:1:3)", "cell": {"name": "cell 2, site 127", "atoms_with_no_defect": "In24 Ga12 Zn36 O90", "side_Å": 12.63, "film's_density_g/cm³": 6.06}, "charge": "+1", "hydrogen_is": "a hydroxyl", "atoms_within_4_Å_of_the_defect_or_described_below,_by_their_numbers_in_this_cell,_xyz_in_Å": "H 162: 0.00 0.00 0.00; O 72: -0.64 0.77 0.19; O 148: 0.99 -1.15 -0.25; Zn 46: 0.82 -1.53 1.64; Zn 39: -2.08 0.45 -1.20; O 131: 0.09 0.52 -2.45; In 4: -0.09 1.85 1.98; In 0: 0.08 2.45 -1.38; In 12: 1.98 -0.52 -1.98; O 159: 0.09 -0.06 2.98; O 107: -1.75 -2.44 -1.10; In 18: 0.27 -3.08 -0.92; O 145: -0.38 -3.01 1.48; O 152: 1.96 2.02 2.01; O 101: 2.07 2.43 -1.39; O 130: -0.12 3.49 0.62; O 127: -2.04 2.50 -1.45; Zn 65: 2.99 0.35 2.18; O 119: 2.59 -1.52 2.26; O 111: -2.80 -1.24 2.20; O 149: -3.71 0.74 -0.22; In 22: -2.45 -2.79 0.90; Ga 32: -1.41 -1.11 3.42; Zn 71: -2.11 3.34 0.37", "atoms": [{"line": "O 1s of atom 72", "is": "a hydroxyl's O", "neighbours_(and_how_many_O_each_metal_has)": "Zn at 2.03 Å (4 O), In at 2.16 Å (5 O), In at 2.41 Å (6 O); H at 1.019 Å", "from_the_defect_Å": 1.02, "in_the_perfect_film": "Zn at 2.06 Å (6 O), In at 2.10 Å (5 O), Zn at 2.11 Å (5 O), In at 2.37 Å (6 O)", "moved_from_there_Å": 0.32, "initial-state_shift_in_r²SCAN_eV": 0.4, "of_which_the_change_from_the_perfect_film_eV": 0.85, "shift_with_the_hole_eV": {"r²SCAN": 0.87, "LAK": 0.99, "HSE06": 0.89}}, {"line": "Zn 2p of atom 46", "is": "the most changed metal within 4 Å", "neighbours": "O at 1.88, 1.91, 1.94 and 2.12 Å; nearest metal Ga at 2.88 Å", "from_the_defect_Å": 2.39, "in_the_perfect_film": "O at 1.97, 2.02, 2.04, 2.11 and 2.23 Å; nearest metal Ga at 2.87 Å", "moved_from_there_Å": 0.72, "initial-state_shift_in_r²SCAN_eV": 0.15, "of_which_the_change_from_the_perfect_film_eV": 0.48, "shift_with_the_hole_eV": {"r²SCAN": 0.12, "LAK": 0.07, "HSE06": 0.11}}], "other_atoms_within_4_Å": {"columns": "the atom (and its neighbours), its distance from the defect in Å, its initial-state shift in r²SCAN, and the change in that from the perfect film, in eV", "rows": ["O 148 (In2Zn) 1.54 -0.26 -0.10", "Zn 39 (4 O, was 6 O) 2.44 -0.30 0.18", "O 131 (In3, was In3Zn) 2.50 -0.20 -0.07", "In 4 (5 O) 2.71 0.20 0.42", "In 0 (6 O) 2.81 -0.24 0.00", "In 12 (5 O) 2.85 0.21 -0.10", "O 159 (InGaZn2) 2.98 1.05 0.84", "O 107 (In3Zn, was In2Zn2) 3.20 -0.55 -0.19", "In 18 (6 O, was 5 O) 3.23 -0.08 -0.01", "O 145 (In3Zn, was In2GaZn) 3.37 -0.02 0.24", "O 152 (In2Zn2) 3.46 0.07 0.12", "O 101 (In3, was In4) 3.48 -0.32 -0.38", "O 130 (In2Zn2) 3.54 -0.02 0.03", "O 127 (InGaZn2) 3.54 0.13 0.22", "Zn 65 (4 O) 3.72 0.22 0.10", "O 119 (InZn3) 3.76 0.18 0.44", "O 111 (In2Ga) 3.77 0.53 0.46", "O 149 (InGaZn) 3.79 -0.65 0.03", "In 22 (5 O) 3.82 0.06 0.14", "Ga 32 (4 O, was 5 O) 3.86 0.24 0.48", "Zn 71 (4 O) 3.97 0.29 0.03"]}, "initial-state_shifts_in_r²SCAN_of_the_cell's_89_O_other_than_a_hydroxyl's": {"mean_change_from_the_perfect_film_of_the_12_within_4_Å_eV": 0.14, "greatest_eV": {"here": 1.05, "at_the_same_sites_in_the_perfect_film": 0.79}, "number_over_+0.8_eV": {"here": 3, "at_the_same_sites_in_the_perfect_film": 0}}, "rough_addition_to_the_shifts_beside_the_defect_if_it_were_alone,_with_no_background_or_free_carriers,_as_a_point_charge_in_the_film's_calculated_static_permittivity_eV": 0.18, "mean_seconds_for_one_hole_on_16_vCPUs,_with_the_last_two_starting_from_r²SCAN's_orbitals": {"the start in PBEsol": 230, "r²SCAN": 380, "LAK": 412, "HSE06": 2324}, "run_times": ["r²SCAN ground state, with core levels and field gradients, in VASP, 2 runs (162 to 163 atoms): 490 to 1,687 s each on 16 vCPUs (AMD EPYC, Intel Xeon).", "single points with a core hole in r²SCAN, then LAK, then HSE06, in VASP, 2 runs (163 atoms): 3,216 to 3,483 s each on 16 vCPUs (AMD EPYC, Intel Xeon).", "LAK ground state, with core levels and field gradients, in VASP (163 atoms): 698 s on 16 vCPUs (Intel Xeon).", "HSE06 ground state, with core levels and field gradients, in VASP (163 atoms): 4,182 s on 16 vCPUs (Intel Xeon)."]}